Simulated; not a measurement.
{"formula": "PdIBr4", "space_group": "P-1", "property": "one free layer's structure and bands, and the energy to peel it off the crystal", "method": {"name": "r²SCAN+rVV10, with HSE06 for the gap that is marked so", "program": "dft", "known_error": "Layers with moments or a Hubbard U are all but untested against measurement, and in our tests of r²SCAN+rVV10 on others its exfoliation energies lay within the wide scatter of measurements for three crystals and 35% under the one measurement for a fourth, the gaps of 11 monolayers were on average a fifth narrower than tunnelling spectra give on a substrate (which itself narrows them), and the ionisation energies of three dichalcogenides were within 0.15 eV of the usual values on a substrate, so that with the narrow gaps their affinities came out 0.4 to 0.6 eV too large, while wide-gap BN's ionisation energy was 1.5 eV too small. Those tests were all without HSE06."}, "notes": ["Energies are for each Å² that the layer has in the crystal.", "The gap is called direct or indirect in the zone of the layer's magnetic cell.", "Here k is in the reciprocal vectors of the layer's cell.", "The layer's other figures leave out spin–orbit coupling.", "The free layer keeps the order of spins that it has within the crystal, and no other was tried.", "The shortest contact between the crystal's layers is Br–Br.", "The layer was relaxed with about 14 Å of vacuum between its images, keeping its symmetry, and wasn't tested for distortions or unstable vibrations. Its cell is converged to about 0.3% by its stress, with any steps made between relaxations in fixed cells.", "The space group and the ground state are the bulk crystal's, as are the sizes of the errors in the later notes, though their warnings about the method hold for the layer too.", "The remaining notes are on the crystal's structure and ground state.", "Without a U, the gap in r²SCAN+rVV10 of a compound with moments on an open d shell can be several times too narrow.", "r²SCAN+rVV10 can choose the wrong magnetic order, or give one to a crystal that really has none."], "caution": "Some of these results are doubtful; see the notes after them.", "values": {"exfoliation_energy_meV_per_Å2": 10.6, "exfoliation_energy_meV_per_atom": 42, "exfoliation_energy_from_a_better_stacking_meV_per_Å2": 11.8, "layer_band_gap_eV": 0.48, "layer_gap_is_direct": true, "layer_valence_top_at": "k = (0, 0.5)", "layer_conduction_bottom_at": "k = (0, 0.5)", "layer_band_gap_hse06_eV": 1.34, "layer_band_gap_with_spin_orbit_eV": 0.46, "layer_ionisation_energy_eV": 6.1, "layer_electron_affinity_eV": 5.62, "layer_magnetic_order": "antiferromagnetic", "layer_thickness_between_outermost_nuclei_Å": 5.46, "layer_strain_when_freed_percent": {"least": -0.9, "greatest": 5.9}, "layer_spacing_in_the_crystal_Å": 8.4, "shortest_contact_between_layers_Å": 3.53}, "structure": {"free_layer": {"layer_group_in_its_standard_setting": "p112/a", "cell": {"a": 6.617, "b": 14.995, "gamma": 93.98}, "columns": ["element", "x", "y", "height_Å", "moment_within_its_sphere_μB"], "atoms": [["Pd", 0.25, 0.0, -0.915, 0.5], ["Pd", 0.25, 0.5, -0.915, -0.5], ["Pd", 0.75, 0.0, 0.915, 0.5], ["Pd", 0.75, 0.5, 0.915, -0.5], ["I", 0.25, 0.25, -2.704, 0.0], ["I", 0.25, 0.75, -2.704, 0.0], ["I", 0.75, 0.25, 2.704, 0.0], ["I", 0.75, 0.75, 2.704, 0.0], ["Br", 0.0749, 0.4075, -2.728, -0.01], ["Br", 0.0749, 0.9075, -2.728, 0.01], ["Br", 0.4251, 0.0925, -2.728, 0.01], ["Br", 0.4251, 0.5925, -2.728, -0.01], ["Br", 0.5798, 0.4027, -0.806, -0.16], ["Br", 0.5798, 0.9027, -0.806, 0.16], ["Br", 0.9202, 0.0973, -0.806, 0.16], ["Br", 0.9202, 0.5973, -0.806, -0.16], ["Br", 0.0798, 0.4027, 0.806, -0.16], ["Br", 0.0798, 0.9027, 0.806, 0.16], ["Br", 0.4202, 0.0973, 0.806, 0.16], ["Br", 0.4202, 0.5973, 0.806, -0.16], ["Br", 0.5749, 0.4075, 2.728, -0.01], ["Br", 0.5749, 0.9075, 2.728, 0.01], ["Br", 0.9251, 0.0925, 2.728, 0.01], ["Br", 0.9251, 0.5925, 2.728, -0.01]], "relaxed_in": "r²SCAN+rVV10"}, "bulk_crystal": {"cell": {"a": 6.594, "b": 7.207, "c": 9.022, "alpha": 70.22, "beta": 79.82, "gamma": 82.84}, "sites": [["Pd", "2i", 0.2299, 0.4692, 0.1098], ["I", "2i", 0.1981, 0.8912, 0.339], ["Br", "2i", 0.0078, 0.3806, 0.7051], ["Br", "2i", 0.0967, 0.7307, 0.8832], ["Br", "2i", 0.3664, 0.2119, 0.3507], ["Br", "2i", 0.4499, 0.3116, 0.9266]], "relaxed_in": "r²SCAN+rVV10", "starting_structure": "a calculated one from the Alexandria database"}}, "ground_state": {"method": "r²SCAN+rVV10", "program": "dft", "energy_above_hull_meV_per_atom": 52, "magnetic_order": "antiferromagnetic", "kind_of_order_is_decided_in_this_method": false}, "notes_on_the_results": {"notes": ["By an estimate from runs of rigid layers, the crystal would gain 1.2 meV/Å² by sliding its layers to another stacking.", "Where the edges lie is less sure than the gap, since other valleys may come close.", "In HSE06, by the DFT code, at the same positions and without spin–orbit coupling, the layer's gap is 1.34 eV. The crystal's gap in HSE06 is 1.18 eV.", "In the DFT code's r²SCAN+rVV10, the layer's gap is 0.46 eV with spin–orbit coupling and 0.48 eV without. The gaps alone don't show whether it has inverted the bands. The run with the coupling was started with the spins along the layer's normal.", "The cell given is the layer's magnetic one, with 2 times the area of its chemical cell.", "The remaining notes are on the crystal's structure and ground state.", "The crystal's relaxation began in space group C2/c with 12 atoms in the primitive cell, and didn't keep that symmetry.", "The magnetic order is undecided, since the lowest states are too close to rank with confidence."]}, "run_times": {"this_property": ["r²SCAN+rVV10 single point, 9 runs (24 atoms, spin-polarised): from 28 s (15 k-points, cell with vacuum) to 76 s (75 k-points) on 16 vCPUs (Intel Xeon), summing to 6.9 min.", "r²SCAN+rVV10 relaxation in a fixed cell, 11 runs (24 atoms, 15 k-points, spin-polarised, cell with vacuum): from 30 s to 2.1 min (both of those: 5 steps) on 16 vCPUs (Intel Xeon), summing to 14 min.", "r²SCAN+rVV10 single point with band energies, 5 runs (24 atoms, spin-polarised, cell with vacuum): from 39 s (15 k-points, bands at 6 k-points) to 3.1 min (15 k-points, bands at 29 k-points) on 16 vCPUs (Intel Xeon), summing to 7.8 min.", "HSE06 single point with band energies, 2 runs (24 atoms, bands at 1 k-point, spin-polarised): 30 s (12 k-points) and 43 s (3 k-points, cell with vacuum) on 32 vCPUs.", "r²SCAN+rVV10+SOC single point with band energies, 2 runs (24 atoms, 6 k-points, cell with vacuum): 98 s (with a search for the band edges over many further k-points) and 1.7 min (bands at 10 k-points) on 16 vCPUs (Intel Xeon).", "Together these used 9.2 vCPU-hours."]}}